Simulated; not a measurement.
{"formula": "CsAgHBr3", "space_group": "C2/m", "property": "effective masses", "method": {"name": "r²SCAN+rVV10 without spin–orbit coupling or phonons, as the bare bands' conductivity masses, averaged over each edge's carriers at 300 K", "program": "The DFT code and BoltzTraP2 26.3.1", "known_error": "In our tests against HSE06 with spin–orbit coupling, r²SCAN's mean masses were 8% off for the electrons of 12 semiconductors and 13% off for the holes of nine, which were mostly too light."}, "notes": ["A carrier's mass is the harmonic mean over directions.", "The distance to the next band is the least at one k-point, among the states within 0.1 eV of the edge.", "Coordinates of k are in the reciprocal axes of the conventional cell.", "The remaining notes are on the crystal's structure and ground state.", "r²SCAN+rVV10 puts Cu's and Ag's filled d levels too high, so such a compound's gap is typically 1 to 2 eV too narrow, and can close."], "structure": {"cell": {"a": 12.724, "b": 7.788, "c": 8.416, "beta": 116.3}, "sites": [["Cs", "4i", 0.2129, 0, 0.6986], ["Ag", "4g", 0, 0.1962, 0], ["H", "4i", 0.3905, 0, 0.2433], ["Br", "4i", 0.2654, 0, 0.1941], ["Br", "8j", 0.0417, 0.2503, 0.3104]], "relaxed_in": "r²SCAN+rVV10", "starting_structure": "a calculated one from the Alexandria database"}, "values": {"electron_mass_mₑ": 0.57, "electron_masses_by_direction_mₑ": {"at 6° from c": 0.44, "along b": 0.62, "at 6° from the normal to the bc plane": 0.74}, "electron_density_of_states_mass_mₑ": 0.56, "effective_density_of_conduction_states_at_300_K_per_cm3": 1e+19, "conduction_bottom_at": "Γ", "distance_to_the_next_conduction_band_eV": 1.13, "hole_mass_mₑ": 1.6, "hole_masses_by_direction_mₑ": {"along b": 0.69, "at 9° from c": 2.5, "at 9° from the normal to the bc plane": 16}, "hole_density_of_states_mass_mₑ": 2.5, "effective_density_of_valence_states_at_300_K_per_cm3": 1e+20, "valence_top_at": "zone-boundary point k = (0, 0, 0.5)", "distance_to_the_next_valence_band_eV": 0.0}, "ground_state": {"method": "r²SCAN+rVV10", "program": "dft", "energy_above_hull_meV_per_atom": 84, "magnetic_order": "none"}, "run_times": {"this_property": ["r²SCAN+rVV10 single point with band energies, 6 runs (12 atoms, 24 k-points): from 10 s (bands at 46 k-points) to 29 s (bands at 320 k-points) on 16 vCPUs (Intel Xeon), summing to 1.8 min.", "BoltzTraP2, band interpolation and Boltzmann transport (12 atoms, 3 bands, 566 irreducible k-points): 16 s on 4 vCPUs (AMD EPYC).", "Together these used 29 vCPU-minutes."]}}